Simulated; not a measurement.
{"formula": "K2CaUS4", "space_group": "P2/m", "property": "band gap", "method": {"name": "HSE06, without phonons or spin–orbit coupling", "program": "dft", "known_error": "We have no test on such magnets, and in our tests on four magnetic dioxides of actinides HSE06 missed the measured gap by 0.3 eV on average."}, "notes": ["The least direct gap is taken within one spin.", "HSE06 with spin–orbit coupling isn't set up here for magnets.", "Spin–orbit coupling, which is left out, splits a partly filled f shell, and may change this gap markedly.", "Coordinates of k are in the reciprocal axes of the conventional cell.", "The remaining notes are on the crystal's structure and ground state.", "A partly filled 5f shell has several states in r²SCAN, and a calculation can end in one that is up to 0.1 eV per atom above the lowest, with another gap and another ranking of the magnetic orders.", "The ground state's moments on uranium are the spins alone, without the orbital moments that spin–orbit coupling brings. The real moments on uranium, and their order, may be quite different, or they may vanish.", "r²SCAN puts the filled 5f levels of uranium too high and the empty ones too low, so the real gap may be much wider than r²SCAN's.", "r²SCAN+rVV10 can choose the wrong magnetic order, or give one to a crystal that really has none."], "caution": "The crystal's structure or ground state is in some doubt; see the notes after the results.", "values": {"band_gap_eV": 2.41, "gap_type": "indirect", "valence_top_at": "Γ", "conduction_bottom_at": "zone-boundary point k = (0, 0.5, 0.5)", "least_direct_gap_eV": 2.55, "least_direct_gap_at": "Γ", "band_gap_with_spin_orbit_eV": null}, "structure": {"cell": {"a": 7.039, "b": 4.129, "c": 7.599, "beta": 107.99}, "sites": [["K", "1a", 0, 0, 0], ["K", "1e", 0.5, 0.5, 0], ["Ca", "1f", 0, 0.5, 0.5], ["U", "1g", 0.5, 0, 0.5], ["S", "2m", 0.2512, 0, 0.7039], ["S", "2n", 0.2746, 0.5, 0.2948]], "relaxed_in": "r²SCAN+rVV10", "starting_structure": "a calculated one from the Alexandria database"}, "ground_state": {"method": "r²SCAN+rVV10", "program": "dft", "energy_above_hull_meV_per_atom": 0, "band_gap_eV": 0.52, "magnetic_order": "ferromagnetic", "kind_of_order_is_decided_in_this_method": false}, "notes_on_the_results": {"notes": ["Both edges belong to the majority spin.", "The remaining notes are on the crystal's structure and ground state.", "The magnetic order is undecided, since the lowest states are too close to rank with confidence."]}, "run_times": {"this_property": ["HSE06 single point with band energies, 2 runs (8 atoms, 45 k-points, bands at 8 k-points, spin-polarised): 2.7 to 4.8 min each on 16 vCPUs.", "PBEsol+U single point, 3 runs (8 atoms, 12 k-points, spin-polarised): 9 to 41 s each on 4 vCPUs (Intel Xeon), summing to 73 s.", "PBEsol+U search for the lowest filling of the orbitals (8 atoms, 12 k-points, spin-polarised, light settings): 3.2 min on 4 vCPUs (Intel Xeon).", "Together these used 2.3 vCPU-hours."]}}